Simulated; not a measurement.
{"formula": "LiNpICl4", "space_group": "C2/m", "property": "band gap", "method": {"name": "HSE06, without phonons or spin–orbit coupling", "program": "dft", "known_error": "We have no test on such magnets, and in our tests on four magnetic dioxides of actinides HSE06 missed the measured gap by 0.3 eV on average."}, "notes": ["Whether the gap is direct is judged in the zone of the magnetic cell, which is twice as large as the crystal's primitive cell and folds its bands.", "Spin–orbit coupling, which is left out, splits a partly filled f shell, and may change this gap markedly.", "The remaining notes are on the crystal's structure and ground state.", "A partly filled 5f shell has several states in r²SCAN, and a calculation can end in one that is up to 0.1 eV per atom above the lowest, with another gap and another ranking of the magnetic orders.", "The ground state's moments on neptunium are the spins alone, without the orbital moments that spin–orbit coupling brings. The real moments on neptunium, and their order, may be quite different, or they may vanish.", "r²SCAN puts the filled 5f levels of neptunium too high and the empty ones too low, so the real gap may be much wider than r²SCAN's, as it was by 1.5 to 2 eV in our tests of three dioxides.", "r²SCAN+rVV10 can choose the wrong magnetic order, or give one to a crystal that really has none."], "caution": "The crystal's structure or ground state is in some doubt; see the notes after the results.", "values": {"band_gap_eV": 2.35, "gap_type": "indirect, but nearly direct", "least_direct_gap_eV": 2.36, "band_gap_with_spin_orbit_eV": null}, "structure": {"cell": {"a": 9.042, "b": 8.801, "c": 10.881, "beta": 104.13}, "sites": [["Li", "4i", 0.1021, 0, 0.366], ["Np", "4i", 0.4377, 0, 0.781], ["I", "4i", 0.2748, 0, 0.9977], ["Cl", "4i", 0.1778, 0, 0.6039], ["Cl", "4i", 0.3784, 0, 0.3611], ["Cl", "8j", 0.0564, 0.2084, 0.2138]], "relaxed_in": "r²SCAN+rVV10", "starting_structure": "a calculated one from the Alexandria database"}, "ground_state": {"method": "r²SCAN+rVV10", "program": "dft", "energy_above_hull_meV_per_atom": 120, "band_gap_eV": 1.25, "band_gap_with_spin_orbit_eV": 1.24, "magnetic_order": "antiferromagnetic", "kind_of_order_is_decided_in_this_method": false}, "notes_on_the_results": {"notes": ["HSE06 with spin–orbit coupling isn't set up here for magnets. The change that the coupling makes in r²SCAN+rVV10 would leave a gap of 2.34 eV, but what it does to this partly filled shell there needn't hold in HSE06.", "The remaining notes are on the crystal's structure and ground state.", "The crystal's relaxation moved far from the starting structure.", "Its orders lie further apart than couplings of spins could put them, mostly by their fillings of the 5f orbitals, so the order is in doubt."]}, "run_times": {"this_property": ["HSE06 single point with band energies, 2 runs (28 atoms, 8 k-points, bands at 4 k-points, spin-polarised): 11 to 18 min each on 32 vCPUs (Intel Xeon).", "PBEsol+U single point, with its SCF unconverged (28 atoms, 4 k-points, spin-polarised): 2.9 min on 4 vCPUs (Intel Xeon).", "PBEsol+U single point, 2 runs (28 atoms, 4 k-points, spin-polarised): 49 s to 5.5 min each on 4 vCPUs (Intel Xeon).", "PBEsol+U search for the lowest filling of the orbitals (28 atoms, 4 k-points, spin-polarised, light settings): 13 min on 4 vCPUs (Intel Xeon).", "Together these used 17 vCPU-hours."]}}